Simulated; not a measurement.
{"film": "amorphous In–Ga–Zn oxide (In:Ga:Zn = 3:1:1)", "defect": "one added H", "method": "Plane-wave PAW DFT in VASP 6.6.1, with the potentials In_d, Ga_d_GW, Zn, O and H, at 450 eV, in a periodic amorphous cell of about 72 metal atoms, made self-consistent at the one k-point (¼, ¼, ¼). Each run begins with a rough one in PBEsol, which in a charged cell gives a BRMIX warning, as it starts from neutral atoms. Every run is a single point at a structure that r²SCAN relaxed in our DFT code, in a cell that a learned potential had quenched. A defect's structure is a minimum from a search about one site. It needn't be the lowest there, nor its charge the stable one. The cell has one defect for about 100 O, and a uniform background cancels any charge. Its O are matched to the perfect film's by the least movement, which also names any vacant site, and a distance from the defect is from the nearest of that site and its H. r²SCAN and LAK are meta-GGAs, and HSE06 is a screened hybrid. A shift is a core electron's binding energy, as XPS sees it, less its element's mean in the perfect cell. An initial-state shift has no hole, and is that of the depth of r²SCAN's 1s level, for the metals too. A shift with the hole comes from the cost in total energy of taking an electron from one atom's O 1s, In 3d, Ga 2p or Zn 2p shell and out of the cell, while the valence electrons relax, without spin, and the atoms and the other core electrons are held. That cost less the 1s level's depth is set against its mean over eight O, or two atoms of that metal, drawn at random from the perfect cell, and the difference is added to the initial-state shift. A defect's cell is aligned with the perfect one on the levels of the half of the atoms that lie furthest from the defect. The atoms described are any hydroxyl's O, the nearest metal to any H on metal and, where electrons are trapped, the nearby metal or pair of metals whose spheres gain most s electrons in r²SCAN. Beside an H, those must also match the metals that hold the electrons in our DFT code. If that leaves no O or no metal, the most changed one is added, which is that within 4 Å whose 1s level the defect moves most, up or down. In, Ga and Zn count as bonded to O within 2.65, 2.35 and 2.5 Å, and to H within 2.45, 2.2 and 2.25, and H to O within 1.3.", "film's_making": "The film is modelled by 8 cubic, periodic and stoichiometric cells of 168 atoms, with no surface and no hydrogen of their own. A learned potential cooled each from a melt, at 10 K/ps from 1,900 to 700 K, at no pressure. r²SCAN relaxed the cells to zero pressure, though a cube keeps a shear stress of about 1 GPa, and aged them: it put a vacancy (neutral, and +2) or a proton at each O, or a hydride beside each metal atom, relaxed, undid that and relaxed again, and kept any form that was over 0.04 eV lower with no O–O or metal–metal bond. A wider search can still find lower ones. A sputtered or ALD film isn't made so, and its structure may differ.", "known_errors": "An initial-state shift can have the wrong sign beside a defect: in our first 450 or so defects, r²SCAN's hole added 0.4 to 1.0 eV at a hydroxyl, and took 0.3 to 1.0 eV from a metal with trapped electrons, 0.2 ± 0.1 from a hydride's metal and 0.1 ± 0.2 from an O beside a vacancy. Beside a charged defect that was alone, with no free carriers, the shifts would be roughly 0.2 eV higher for each positive charge and lower for each negative one, which can be 100% of them, and that isn't added. The few drawn atoms leave the zero of the shifts with a hole unsure by about 0.04 eV, or 8% of a shift of 0.5 eV. In five defects' cells, a cutoff of 600 eV or four k-points moved r²SCAN's shifts by at most 0.01 eV, or 2% of their mean size. Between gases, such shifts were within about 5% of those of PySCF with all electrons, though each metal had only two or three gases. No larger cell was tried, and no second code has repeated a film.", "lab_check": "Against hydroxyls' measured O 1s shifts in eight crystalline hydroxides and oxyhydroxides, r²SCAN's were 14% (0.16 eV) off on average, mostly too small, which passes our bar of 25%. LAK's and HSE06's were 12% off. In amorphous InGaZnO₄, ZnGa₂O₄ and ZnAl₂O₄, seven separations of O 1s from a metal's line, less the same in that metal's own oxide, were 92% (0.23 eV) off in r²SCAN, which misses that bar, though the sources themselves scatter by 0.1 to 0.3 eV. The shifts of metal–metal bonds in GaSe and InSe had the right sign and were 33% too small, but are too few for a test. No shift at a vacancy or a hydride was checked.", "series": "XPS shifts: added H atoms in amorphous In–Ga–Zn oxide (In:Ga:Zn = 3:1:1)", "cell": {"name": "cell 8, site 123", "atoms_with_no_defect": "In42 Ga14 Zn14 O98", "side_Å": 12.97, "film's_density_g/cm³": 6.27}, "charge": "+1", "hydrogen_is": "a hydroxyl", "atoms_within_4_Å_of_the_defect_or_described_below,_by_their_numbers_in_this_cell,_xyz_in_Å": "H 168: 0.00 0.00 0.00; O 83: 0.67 0.23 0.65; O 129: 0.05 1.46 -1.91; In 11: 1.69 1.69 -0.76; Ga 52: -0.05 -0.23 -2.56; O 70: -2.05 1.39 0.78; In 35: -0.29 1.93 1.80; In 7: 0.34 -1.38 2.24; In 18: -2.66 -0.60 -0.04; O 124: -1.55 -1.11 -1.97; O 89: -1.71 -1.28 1.74; O 125: 1.56 -1.03 -2.08; O 145: 0.11 0.49 3.33; O 78: 1.38 3.04 0.81; O 123: 3.47 0.52 -0.36; Ga 46: 1.91 -2.81 -1.53; O 75: 0.19 -3.51 -1.41; O 94: 2.47 -1.41 2.61; O 99: 0.09 -3.50 1.64; O 164: 2.80 -2.84 0.11", "atoms": [{"line": "O 1s of atom 83", "is": "a hydroxyl's O", "neighbours_(and_how_many_O_each_metal_has)": "In at 2.27 Å (5 O), In at 2.28 Å (5 O), In at 2.29 Å (6 O); H at 0.967 Å", "from_the_defect_Å": 0.97, "in_the_perfect_film": "In at 2.10 Å (5 O), In at 2.12 Å (5 O), In at 2.16 Å (6 O)", "moved_from_there_Å": 0.07, "initial-state_shift_in_r²SCAN_eV": 1.11, "of_which_the_change_from_the_perfect_film_eV": 1.85, "shift_with_the_hole_eV": {"r²SCAN": 1.82, "LAK": 1.98, "HSE06": 1.85}}, {"line": "In 3d of atom 35", "is": "the most changed metal within 4 Å", "neighbours": "O at 2.06, 2.10, 2.14, 2.24 and 2.27 Å; nearest metal Zn at 3.22 Å", "from_the_defect_Å": 2.65, "in_the_perfect_film": "O at 2.08, 2.12, 2.13, 2.16 and 2.30 Å; nearest metal In at 3.10 Å", "moved_from_there_Å": 0.09, "initial-state_shift_in_r²SCAN_eV": 0.46, "of_which_the_change_from_the_perfect_film_eV": 0.45, "shift_with_the_hole_eV": {"r²SCAN": 0.47, "LAK": 0.47, "HSE06": 0.47}}], "other_atoms_within_4_Å": {"columns": "the atom (and its neighbours), its distance from the defect in Å, its initial-state shift in r²SCAN, and the change in that from the perfect film, in eV", "rows": ["O 129 (InGa) 2.41 -0.60 0.17", "In 11 (5 O) 2.51 0.39 0.39", "Ga 52 (4 O) 2.57 -0.30 0.08", "O 70 (In3) 2.59 0.28 0.23", "In 7 (6 O) 2.66 -0.37 0.26", "In 18 (6 O) 2.72 0.01 0.10", "O 124 (In3Ga) 2.74 0.18 0.06", "O 89 (In2Zn2) 2.75 -0.73 0.16", "O 125 (InGa2) 2.80 0.32 0.07", "O 145 (In3Zn) 3.37 0.15 0.26", "O 78 (In3Zn) 3.44 0.92 0.34", "O 123 (In4) 3.53 1.02 0.14", "Ga 46 (4 O) 3.73 0.01 -0.01", "O 75 (In2GaZn) 3.79 -0.56 -0.01", "O 94 (In3) 3.86 0.09 0.13", "O 99 (In2Zn2) 3.87 -0.25 0.06", "O 164 (InGaZn) 3.99 -0.16 0.04"]}, "initial-state_shifts_in_r²SCAN_of_the_cell's_97_O_other_than_a_hydroxyl's": {"mean_change_from_the_perfect_film_of_the_12_within_4_Å_eV": 0.14, "greatest_eV": {"here": 1.02, "at_the_same_sites_in_the_perfect_film": 0.95}, "number_over_+0.8_eV": {"here": 3, "at_the_same_sites_in_the_perfect_film": 2}}, "rough_addition_to_the_shifts_beside_the_defect_if_it_were_alone,_with_no_background_or_free_carriers,_as_a_point_charge_in_the_film's_calculated_static_permittivity_eV": 0.18, "mean_seconds_for_one_hole_on_16_vCPUs,_with_the_last_two_starting_from_r²SCAN's_orbitals": {"the start in PBEsol": 210, "r²SCAN": 341, "LAK": 427, "HSE06": 2291}, "run_times": ["r²SCAN ground state, with core levels and field gradients, in VASP, 2 runs (168 to 169 atoms): 690 to 696 s each on 16 vCPUs (AMD EPYC).", "single points with a core hole in r²SCAN, then LAK, then HSE06, in VASP, 2 runs (169 atoms): 2,909 to 3,633 s each on 16 vCPUs (AMD EPYC, Intel Xeon).", "LAK ground state, with core levels and field gradients, in VASP (169 atoms): 745 s on 16 vCPUs (Intel Xeon).", "HSE06 ground state, with core levels and field gradients, in VASP (169 atoms): 4,792 s on 16 vCPUs (Intel Xeon)."]}